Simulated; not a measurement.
{"material": "rock-salt MgO with 2 Y for Mg and 1 Mg vacancy in 16 formula units, in the lowest arrangement found, stress-free", "wanted": "its permittivity, soft modes and gap, as a capacitor's dielectric", "series": ["rock-salt MgO with 2 M for Mg and 1 Mg vacancy in 16 formula units, in the lowest arrangement found, stress-free: M changes", "rock-salt MgO with n times 2 Y for Mg and 1 Mg vacancy, in the lowest arrangement found, stress-free: the share changes"], "method": "Plane-wave PAW DFT in VASP 6.6.1 (a patched build, r10), at 0 K and without spin, in a neutral periodic cell, Mg₁₃Y₂O₁₆. It has a cutoff of 600 eV, mostly the GW potentials, a correction for Pulay stress, and 16 k-points, moved a quarter of a step off Γ. The learned potential PET-MAD relaxed all 7 distinct arrangements of the added and missing atoms. It then searched for distortions from 188 shaken starts, and PBEsol relaxed its lowest 2 minima and went on from the lowest. The arrangements had two searches, of which the second and longer favoured symmetric ones, and replaced the first only if PBEsol put it 3 meV per formula unit lower. Each functional relaxed the atoms and the lattice itself, and went on downhill wherever a vibration at Γ was unstable, alone or with a strain, whose stiffness was taken from the learned potential. So only distortions with this cell's period were tried. Force constants are by central differences: along all 90 directions in PBEsol, and along the soft and polar ones (8 in r²SCAN+rVV10 and 7 in the LDA) in the others, with PBEsol's between the rest. Optical permittivities and Born charges are by perturbation theory, which VASP doesn't have for meta-GGAs. So each permittivity that is labelled r²SCAN+rVV10 has that functional's structure and forces, but PBEsol's optical part and Born charges on that structure. For fields of 1 MV/cm, the atoms are relaxed at fixed strain under the field's forces on their zero-field Born charges, with the symmetry that the field leaves. Gaps are on a finer mesh through Γ. A hybrid's is for the r²SCAN+rVV10 structure, as PBEsol's gap there plus the hybrid's change from it on a coarse mesh. The dielectric-dependent hybrid is PBE0 with its share of exact exchange set to 1 over PBEsol's mean optical permittivity there.", "definitions": "Permittivities are relative and at fixed strain, for one domain with classical ions at 0 K, and have no part from moving walls, hopping defects or carriers. a, b and c are the conventional axes of the ideal rock-salt structure, as this cell deforms them. Where it shears them, values along a, b and c are along the three perpendicular directions that lie nearest to them. A mean is a third of the trace. A numerical range is for every force constant being 0.1 eV/Å² stiffer or softer, and a permittivity is given as over a value where a direction that carries a dipole is too flat to resolve. The permittivity between two fields is the change in electric displacement over the change in field, each applied to the relaxed cell. An axis's soft mode is the lowest transverse vibration that gives at least a tenth of the ions' permittivity along it, or else the one that gives most. Where several give about a tenth, a slight change in the forces can change which that is. A negative frequency is an imaginary one. A polar distortion is one that allows a polarisation which the ions on their ideal sites wouldn't, and may be only a dopant's off-centring. Shifts are from the nearest ideal sites, less the anions' mean shift. Their polarisation has no part from the electrons, and includes that of the atoms that move around a dopant or vacancy, which isn't ferroelectricity. Space groups hold within 0.012 Å, and coordinations are Hoppe's effective ones. A cell's framework is the bonds of the cations on Mg's sites, up to 1.3 times each one's mean length. The cell counts as its phase while it keeps most of the ideal framework's bonds, gains few others, and keeps roughly its shape, so it may be tilted, distorted, or rebuilt around a dopant.", "known_errors": ["Against measurements, where the first method is judged by marks that were set beforehand. In these checks alone, a cell with any polar distortion counts as having a 1/ε of 0, since none of the measured crystals is ferroelectric.", "1/ε of rock-salt oxides at room temperature, in r²SCAN+rVV10, PBEsol and the LDA: 4 values are off by a mean 20%, 32% and 29%, or with signs −18%, −32% and −27% (mark 20%). That passes.", "1/ε between undoped oxides or their axes, in r²SCAN+rVV10, PBEsol and the LDA: 20 changes are off by 23%, 24% and 26% of their mean size (mark 50%); the sign is right in 20, 20 and 20 of 20 (mark 80%). That passes. Scored again afterwards, with each polar cell's own permittivity: 20 changes are off by 24%, 26% and 26% of their mean size; the sign is right in 20, 19 and 20 of 20.", "1/ε with doping or alloying, in rutile, perovskites and MgO, where Al in rutile has only a sign, in r²SCAN+rVV10, PBEsol and the LDA: 7 changes are off by 132%, 122% and 136% of their mean size (mark 50%); the sign is right in 8, 5 and 7 of 10 (mark 80%). That misses. Scored again afterwards, with each polar cell's own permittivity: 7 changes are off by 62%, 72% and 63% of their mean size; the sign is right in 8, 6 and 7 of 10.", "The permittivity in a field has no check against measurements for such oxides.", "Undoped oxides' soft modes at room temperature, in r²SCAN+rVV10, PBEsol and the LDA: 11 values are off by a mean 17%, 27% and 15%, or with signs −14%, −27% and −9% (mark 15%). That misses.", "Undoped oxides' lattice constants at room temperature, in r²SCAN+rVV10, PBEsol and the LDA: 12 values are off by a mean 0.2%, 0.3% and 1.2%, or with signs −0.2%, −0.3% and −1.2% (mark 0.5%). That passes.", "Undoped oxides' optical permittivity, which for the first method is PBEsol's on its structure, in r²SCAN+rVV10, PBEsol and the LDA: 7 values are off by a mean 15%, 16% and 15%, or with signs 15%, 16% and 15% (mark 10%). That misses.", "Undoped oxides' gaps, mostly optical ones, in HSE06, the dielectric-dependent hybrid, r²SCAN+rVV10, PBEsol and the LDA: 18 values are off by a mean 8%, 6%, 29%, 42% and 40%, or with signs −2.6%, 3.0%, −29%, −42% and −40% (mark 10%); 11 changes are off by 38%, 20%, 38%, 48% and 43% of their mean size (mark 50%); the sign is right in 10, 11, 10, 9 and 10 of 11 (mark 80%). That passes.", "Measured films of about Mg₁₃Be₃O₁₆ have a permittivity of 18 (Lee and others), nearly twice MgO's, which this method misses: r²SCAN+rVV10 gives about 9.6, against MgO's 9.5.", "A finer k-mesh moved a soft mode's force constant by up to 0.1 eV/Å² in rutile, anatase and SrTiO₃, which is about 3% of a permittivity of 100, and 30% of one of 1,000. Equivalent axes can differ by as much. Four cases were repeated whole on finer meshes, which moved their gaps by under 1%.", "In the first 63 repeats in Quantum ESPRESSO, with other potentials, PBEsol's 1/ε differed by a median 3%. Soft crystals differed more: KTaO₃'s permittivity was about 330 here and 2,500 there, and BaO's 109 and 75.", "A doped cell is one arrangement, and not an average over them. So the arrangement, and the cell's shape, can decide the sign of a change, and of a trend with the share.", "The learned potential slightly favours polar forms. Of the first 135 cells that were searched again from another seed, two ended lower, by 1 and 4 meV per formula unit. "], "static_permittivity_along_a_b_c": {"r²SCAN+rVV10": [13.9, 13.9, 11.6], "PBEsol": [14.5, 14.5, 12.2], "LDA": [13.6, 13.6, 11.5]}, "mean_static_permittivity": {"r²SCAN+rVV10": 13.1, "PBEsol": 13.7, "LDA": 12.9}, "principal_static_permittivities": {"r²SCAN+rVV10": [11.6, 13.1, 14.7], "PBEsol": [12.2, 13.8, 15.3], "LDA": [11.5, 12.9, 14.3]}, "optical_permittivity_along_a_b_c": {"PBEsol on the r²SCAN+rVV10 structure": [3.42, 3.42, 3.42], "PBEsol": [3.43, 3.43, 3.43], "LDA": [3.38, 3.38, 3.38]}, "along b (the most polarisable axis in PBEsol)": {"static_permittivity's_numerical_range": {"r²SCAN+rVV10": [13.7, 14.1], "PBEsol": [14.3, 14.7], "LDA": [13.4, 13.7]}, "permittivity_between_fields_of_±1_MV_per_cm": {"r²SCAN+rVV10": 13.9, "PBEsol": 14.5, "LDA": 13.5}, "polarisation_gained_in_each_field_uC_per_cm2": {"r²SCAN+rVV10": [1.14, 1.14], "PBEsol": [1.2, 1.2], "LDA": [1.11, 1.11]}, "energy_stored_in_each_field_J_per_cm3": {"r²SCAN+rVV10": [0.57, 0.57], "PBEsol": [0.6, 0.6], "LDA": [0.56, 0.55]}}, "soft_mode_along_a_b_c_per_cm": {"r²SCAN+rVV10": [184, 184, 300], "PBEsol": [181, 181, 290], "LDA": [292, 292, 299]}, "its_share_of_the_ions'_permittivity": {"r²SCAN+rVV10": [0.14, 0.14, 0.14], "PBEsol": [0.1, 0.1, 0.12], "LDA": [0.12, 0.12, 0.12]}, "the_cell's_lowest_and_highest_optical_vibration_per_cm": {"PBEsol": [141, 644]}, "gap_eV": {"r²SCAN+rVV10": 5.27, "PBEsol": 4.3, "LDA": 4.61, "HSE06": 6.2, "dielectric-dependent hybrid": 7.37}, "dielectric-dependent_hybrid's_share_of_exact_exchange": 0.292, "space_group": {"r²SCAN+rVV10": "C2, barely polar", "PBEsol": "C2, barely polar", "LDA": "C2, barely polar"}, "a_b_c_A": {"r²SCAN+rVV10": [4.309, 4.309, 4.271], "PBEsol": [4.324, 4.324, 4.286], "LDA": [4.276, 4.276, 4.242]}, "angles_deg": {"r²SCAN+rVV10": [90.5, 90.5, 90.0], "PBEsol": [90.4, 90.4, 89.9], "LDA": [90.5, 90.5, 90.0]}, "volume_per_formula_unit_A3": {"r²SCAN+rVV10": 19.82, "PBEsol": 20.04, "LDA": 19.39}, "mean_polar_shift_of_Mg_along_a_b_c_A": {"r²SCAN+rVV10": [-0.008, 0.008, 0.0], "PBEsol": [-0.008, 0.008, 0.0], "LDA": [-0.008, 0.008, 0.0]}, "polarisation_of_the_ions'_shifts_by_formal_charges_uC_per_cm2": {"r²SCAN+rVV10": 0.5, "PBEsol": 0.4, "LDA": 0.5}, "what_explains_them_in_r²SCAN+rVV10": {"by_element": {"Mg": {"mean_bond_A": 2.114, "shortest_bond_A": 1.992, "coordination": 5.8, "largest_shift_A": 0.19, "mean_PBEsol_born_charge_along_a_b_c_e": [2.01, 2.01, 2.0]}, "Y": {"mean_bond_A": 2.221, "shortest_bond_A": 2.143, "coordination": 5.8, "largest_shift_A": 0.16, "mean_PBEsol_born_charge_along_a_b_c_e": [3.56, 3.56, 3.67]}, "O": {"largest_shift_A": 0.19, "mean_PBEsol_born_charge_along_a_b_c_e": [-2.08, -2.08, -2.09]}}, "framework's_bonds": {"ideal": 90, "lost": 0, "new": 0}, "valence_edge": {"over_the_mean_potential_at_the_oxygen_cores_eV": 121.45, "elements'_shares": {"O": 0.95}}, "conduction_edge": {"over_the_mean_potential_at_the_oxygen_cores_eV": 126.72, "elements'_shares": {"O": 0.44, "Mg": 0.4, "Y": 0.16}}}, "changes": {"from": "rock-salt MgO, stress-free", "1000 over the mean static permittivity": {"r²SCAN+rVV10": -29.5, "PBEsol": -26.3, "LDA": -28.7, "methods_agree_on_the_sign": "yes"}, "the permittivity between fields of ±1 MV/cm along the most polarisable axis": {"r²SCAN+rVV10": 4.43, "PBEsol": 4.4, "LDA": 4.1, "methods_agree_on_the_sign": "yes"}, "the gap, in eV": {"r²SCAN+rVV10": -0.48, "PBEsol": -0.35, "LDA": -0.43, "HSE06": -0.46, "dielectric-dependent hybrid": -0.74, "methods_agree_on_the_sign": "yes"}}, "r²SCAN+rVV10_structure": {"cell_A": [[4.291, 4.291, 4.235], [4.327, 4.327, -4.308], [-4.29, 4.326, -4.271]], "fractional_positions": {"Mg": "0.2450 0.0050 0.7400; 0.0083 0.2417 0.2666; 0.9932 0.9951 0.9968; 0.9821 0.7630 0.7376; 0.9908 0.5085 0.4919; 0.5055 0.2493 0.7376; 0.2457 0.5040 0.2562; 0.2511 0.7496 0.4919; 0.5113 0.9874 0.5102; 0.7606 0.9897 0.2562; 0.7489 0.2523 0.5102; 0.5152 0.7348 0.2804; 0.7536 0.7581 0.9968", "Y": "0.2239 0.2567 0.9892; 0.5154 0.5041 0.9892", "O": "0.0004 0.9992 0.4999; 0.0049 0.2319 0.7391; 0.0051 0.5112 0.0199; 0.5053 0.9961 0.9986; 0.2521 0.9897 0.2605; 0.4843 0.4984 0.4863; 0.0000 0.7500 0.2500; 0.2415 0.5085 0.7330; 0.2494 0.2510 0.4999; 0.5046 0.2454 0.2592; 0.7492 0.0008 0.7484; 0.4842 0.7790 0.7391; 0.2432 0.7553 0.9986; 0.7584 0.4998 0.2605; 0.7648 0.2190 0.0199; 0.7521 0.7653 0.4863"}}, "run_times": ["a search with the learned potential PET-MAD (31 atoms): 72 s on 16 vCPUs (Intel Xeon).", "a search with the learned potential PET-MAD (31 atoms): 102 s on 32 vCPUs (Intel Xeon).", "PBEsol relaxation in VASP, 3 runs (31 atoms): 63 to 101 s each on 32 vCPUs (AMD EPYC, Intel Xeon).", "PBEsol forces on displaced atoms in VASP, 7 runs (31 atoms): 379 to 697 s each on 32 vCPUs (AMD EPYC, Intel Xeon).", "r²SCAN+rVV10 relaxation in VASP (31 atoms): 626 s on 32 vCPUs (AMD EPYC).", "PBEsol permittivity and Born charges by perturbation theory in VASP, 2 runs (31 atoms): 453 to 582 s each on 32 vCPUs (AMD EPYC, Intel Xeon).", "r²SCAN+rVV10 forces on displaced atoms in VASP, 4 runs (31 atoms): 378 to 758 s each on 32 vCPUs (AMD EPYC, Intel Xeon).", "r²SCAN+rVV10 relaxation under constant forces in VASP, 2 runs (31 atoms): 479 to 491 s each on 32 vCPUs (AMD EPYC).", "r²SCAN+rVV10 levels on a fine mesh in VASP (31 atoms): 180 s on 32 vCPUs (Intel Xeon).", "PBEsol relaxation under constant forces in VASP, 2 runs (31 atoms): 85 to 106 s each on 32 vCPUs (AMD EPYC).", "PBEsol levels on a fine mesh in VASP, 2 runs (31 atoms): 105 to 109 s each on 32 vCPUs (AMD EPYC, Intel Xeon).", "LDA relaxation in VASP (31 atoms): 101 s on 32 vCPUs (AMD EPYC).", "LDA forces on displaced atoms in VASP, 3 runs (31 atoms): 77 to 313 s each on 32 vCPUs (AMD EPYC).", "LDA permittivity and Born charges by perturbation theory in VASP (31 atoms): 346 s on 32 vCPUs (AMD EPYC).", "LDA relaxation under constant forces in VASP, 2 runs (31 atoms): 113 to 159 s each on 32 vCPUs (AMD EPYC).", "LDA levels on a fine mesh in VASP (31 atoms): 121 s on 32 vCPUs (AMD EPYC).", "HSE06 single point in VASP (31 atoms): 701 s on 32 vCPUs (AMD EPYC).", "dielectric-dependent hybrid single point in VASP (31 atoms): 675 s on 32 vCPUs (AMD EPYC)."]}